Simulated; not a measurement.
{"formula": "SmZnTl", "space_group": "P6_3/mmc", "property": "surface energy and work function", "of": {"face": "(1 1 -2 1)", "termination": "half a plane of Sm, with ZnTl at 0.56 Å beneath it as cut"}, "method": {"name": "r²SCAN on a slab", "program": "our DFT code", "known_error": "In our r²SCAN tests, work functions were 0.2 eV too low on average and up to 0.7 (37 faces of 16 crystals), and five elements' mean surface energies within 21% of measurement; compounds' are untested."}, "notes": ["The surface stress is rough: in our test on one face of a metal, it went from 0.8 to 1.9 N/m with the mesh and the thickness.", "The cut leaves half of one plane on each side, and a face that ends in a whole plane can have very different values.", "The cut breaks 14.0 Sm–Tl (3.30 Å), 14.0 Sm–Zn (3.30 Å), 6.2 Zn–Tl (2.69 Å) and 1.6 Sm–Sm (3.80 Å) bonds per nm², for the two new faces together.", "The slab is bare and stoichiometric. A learned potential (PET-OMat) chose its cut and starting positions, from which r²SCAN relaxed it, with its middle held. A reconstruction may have been missed, and no other thickness was tried.", "The values leave out spin–orbit coupling.", "The remaining notes are on the crystal's structure and ground state.", "A real form can lie above another if it is made at high pressure or temperature. DFT can also misrank two forms, as r²SCAN puts rutile above anatase, and hcp Co above bcc.", "Sm is calculated as trivalent, with its 4f electrons held in the core, so their moment and levels are left out. Its PAW file is pslibrary's, regenerated with an added f projector that was set by agreement with VASP.", "The ground state's values with spin–orbit coupling are our DFT code's without it, plus the changes that VASP finds in r²SCAN, since our DFT code can't add it with our PAW files that hold 4f electrons in the core."], "caution": "Some of these results are doubtful; see the notes after them.", "values": {"surface_energy_J_per_m2": 1.16, "work_function_eV": 3.7, "tensile_surface_stress_averaged_over_directions_N_per_m": 1.3, "outer_atoms_move_out_from_slab_middle_A": {"Sm": -0.22}}, "structure": {"cell": {"a": 4.667, "c": 7.591}, "sites": [["Sm", "2a", 0, 0, 0], ["Zn", "2c", "1/3", "2/3", 0.25], ["Tl", "2d", "1/3", "2/3", 0.75]], "relaxed_in": "r²SCAN", "starting_structure": "a calculated one from the Materials Project", "slab": {"atoms": 60, "thickness_A": 11.2, "surface_cell": {"a": 8.91, "b": 14.49, "gamma": 83.7}}}, "ground_state": {"method": "r²SCAN", "program": "our DFT code", "energy_above_hull_meV_per_atom": 48, "magnetic_order_without_4f_moments": "none"}, "notes_on_the_results": {"notes": ["Relaxing moves Tl atoms by up to 1.2 Å, so the values are of a face that has rearranged, and may no longer end as it was cut.", "Relaxed in a learned potential, the crystal itself gains a little by distorting, which may have lowered this surface energy by up to 0.09 J/m².", "Another cut of this face gives 1.17 J/m², as the mean of its two sides.", "Another cut of this face gives 1.15 J/m², as the mean of its two sides.", "The remaining notes are on the crystal's structure and ground state.", "The crystal lies 48 meV per atom above another structure of this formula, one from OQMD in space group P6_3mc."]}, "run_times": {"this_property": ["The learned potential PET-OMat, first guess at the structure, which DFT may not use (6 atoms): 9 s on 4 vCPUs (Intel Xeon).", "The learned potential PET-OMat, screening and relaxations of candidate slabs, 4 runs (at most 112 atoms): from 51 s (1 face) to 3.3 min (13 faces) on 16 vCPUs (Intel Xeon), summing to 6.5 min.", "Our DFT code, r²SCAN relaxation in a fixed cell, 7 runs (cell with vacuum): from 55 s (48 atoms, 15 k-points, 5 steps) to 6.6 min (60 atoms, 15 k-points, 9 steps) on 16 vCPUs (AMD EPYC), summing to 21 min.", "Our DFT code, r²SCAN single point, 11 runs: from 26 s (12 atoms, 756 k-points) to 4.0 min (84 atoms, 18 k-points, cell with vacuum) on 16 vCPUs (AMD EPYC), summing to 20 min.", "Our DFT code, r²SCAN single point (6 atoms, 1,512 k-points): 80 s on 4 vCPUs (AMD EPYC).", "Together these used 13 vCPU-hours.", "These runs were for 7 cuts of its faces together."]}}